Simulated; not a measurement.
{"formula": "PrCo2Ge2", "space_group": "I4/mmm", "property": "phonon-limited electrical resistivity", "method": {"name": "An attempt at harmonic phonons and their coupling to each spin's electrons by linear response in PBEsol, without spin–orbit coupling", "program": "our DFT code", "known_error": "It leaves out magnons and disorder of the spins, and in our tests it gave 0.24 to 0.79 times the measured resistivities of seven magnets that are ordered at 300 K, and Fe's current a polarisation of 21%, against 77% measured in a film (arXiv:2412.20531), but no crystal in those tests has 4f moments."}, "notes": ["It's in PBEsol since we don't run r²SCAN's linear response on magnets.", "The remaining notes are on the crystal's structure and ground state.", "Pr is calculated as trivalent, with its 4f electrons held in the core, so their moment and levels are left out. Its PAW file is pslibrary's, regenerated with an added f projector that was set by agreement with VASP.", "r²SCAN can give a metal moments that are too large, or that the real one lacks, and can choose the wrong order."], "caution": "The crystal's structure or ground state is in some doubt; see the notes after the results.", "structure": {"cell": {"a": 4.106, "c": 10.023}, "sites": [["Pr", "2a", 0, 0, 0], ["Co", "4d", 0, 0.5, 0.25], ["Ge", "4e", 0, 0, 0.3644]], "relaxed_in": "r²SCAN", "starting_structure": "a calculated one from the Materials Project"}, "values": {"resistivity_300K_microohm_cm": null}, "measured": ["The measured Néel temperature of its Pr atoms is 26.7 K, by magnetisation, resistivity and heat capacity, on a single crystal (Kong et al., arXiv:1311.3321, 2013). The calculation holds the 4f electrons of Pr in the core, and so leaves out their moments."], "ground_state": {"method": "r²SCAN", "program": "our DFT code", "energy_above_hull_meV_per_atom": 0, "magnetic_order_without_4f_moments": "antiferromagnetic"}, "notes_on_the_results": {"notes": ["No value is given. PBEsol loses its moments, so the response would be of another state than the ground state's. Either state may be the real one.", "The remaining notes are on the crystal's structure and ground state.", "In its magnetic order, a distortion strains the crystal by up to 1.2%, which is averaged out in the structure that is given."]}, "run_times": {"this_property": ["Our DFT code, PBEsol single point, 3 runs (10 atoms): from 9 s (72 k-points, spin-polarised) to 36 s (560 k-points, spin-polarised) on 4 vCPUs, summing to 57 s.", "Our DFT code, PBEsol relaxation (10 atoms, 240 k-points, spin-polarised, 10 steps): 80 s on 16 vCPUs (Intel Xeon).", "Together these used 25 vCPU-minutes."]}}